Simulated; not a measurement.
{"formula": "YPdSn", "space_group": "Pnma", "property": "surface energy and work function", "of": {"face": "(1 0 0)", "termination": "Y, with PdSn at 1.37 Å beneath it as cut"}, "method": {"name": "r²SCAN on a slab", "program": "dft", "known_error": "In our r²SCAN tests, work functions were 0.2 eV too low on average and up to 0.7 (37 faces of 16 crystals), and five elements' mean surface energies within 21% of measurement; compounds' are untested."}, "notes": ["The surface stress is rough: in our test on one face of a metal, it went from 0.8 to 1.9 N/m with the mesh and the thickness.", "The cut parts a slightly buckled plane of atoms, and a face that ends in the whole plane can have very different values.", "The slab is bare and stoichiometric. A learned potential (PET-OMat) chose its cut and starting positions, from which r²SCAN relaxed it. A reconstruction may have been missed, and no other thickness was tried.", "The values leave out spin–orbit coupling."], "structure": {"cell": {"a": 7.228, "b": 4.617, "c": 7.933}, "sites": [["Y", "4c", 0.0087, 0.25, 0.2071], ["Pd", "4c", 0.2985, 0.25, 0.9167], ["Sn", "4c", 0.1959, 0.25, 0.5883]], "relaxed_in": "r²SCAN", "starting_structure": "a calculated one from the Materials Project", "slab": {"atoms": 24, "thickness_A": 14.5, "surface_cell": {"a": 4.62, "b": 7.93, "gamma": 90.0}}}, "values": {"surface_energy_J_per_m2": 1.34, "work_function_eV": 2.71, "tensile_surface_stress_averaged_over_directions_N_per_m": 0.6, "outer_atoms_move_out_from_slab_middle_A": {"Y": -0.35}}, "ground_state": {"method": "r²SCAN", "program": "dft", "energy_above_hull_meV_per_atom": 0, "magnetic_order": "none"}, "notes_on_the_results": {"notes": ["The cut breaks 16.4 Y–Pd (3.35 Å), 16.4 Y–Sn (3.19 to 3.26 Å), 5.5 Pd–Sn (2.87 Å) and 5.5 Y–Y (3.68 Å) bonds per nm², for the two new faces together."]}, "run_times": {"this_property": ["The learned potential PET-OMat, first guess at the structure, which DFT may not use (12 atoms): 7 s on 4 vCPUs (AMD EPYC).", "The learned potential PET-OMat, screening and relaxations of candidate slabs, 3 runs (at most 112 atoms): from 36 s (1 face) to 2.7 min (13 faces) on 16 vCPUs, summing to 4.1 min.", "r²SCAN relaxation in a fixed cell, 4 runs (24 atoms, cell with vacuum, 5 steps): from 25 s to 59 s (both of those: 40 k-points) on 16 vCPUs, summing to 3.3 min.", "r²SCAN single point, 7 runs: from 23 s (24 atoms, 72 k-points, cell with vacuum) to 41 s (12 atoms, 936 k-points) on 16 vCPUs, summing to 3.6 min.", "Together these used 2.9 vCPU-hours.", "These runs were for 4 cuts of its faces together."]}}